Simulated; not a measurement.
{"formula": "CaMgCoF6", "space_group": "P-31c", "property": "relaxed structure and formation energy", "method": {"name": "r²SCAN+U (U = 2.3 eV on Co)", "program": "dft", "known_error": "On oxides and halides with a U in our tests, it missed measured formation enthalpies by 0.03 eV per atom and volumes by 1% on average. Its competing phases and elements may have used any of our builds. Put on one zero, their energies agreed within 0.13 meV per atom in nine of ten, but about one magnetic run in fifty ended in another state."}, "notes": ["A learned potential took the relaxation's first steps, and DFT finished it. No distortion of lower symmetry was looked for, except any that an order of spins or orbitals brings, so the crystal may be unstable against one.", "The hull is built from a list of measured and predicted phases of these elements, in the same method. Most of those were relaxed by a learned potential and then loosely by DFT, which in a few left the potential's cell as it was.", "The energies of the metals with a U, and of O₂, F₂ and Cl₂, each have a shift that is fitted to measured formation enthalpies.", "In our tests on fluorides of Cr and Co, the method favoured the metal's higher valence by about 0.2 eV per metal atom, which bears on the energy above the hull.", "The formation energy is relative to fcc Ca, hcp Mg, Co's fitted energy and F₂'s fitted energy.", "Our list of phases has no other structure of this formula, so none was compared.", "In our tests on five chlorides and bromides, the gap in r²SCAN with a U was up to 1.5 eV too narrow. We have tested no fluoride, whose gap may be several eV too narrow.", "r²SCAN+U can choose the wrong magnetic order, or give one to a crystal that really has none."], "caution": "Some of these results are doubtful; see the notes after them.", "values": {"formation_energy_eV_per_atom": -3.465, "energy_above_hull_meV_per_atom": 26, "band_gap_eV": 4.1, "gap_is_direct": false, "least_direct_gap_eV": 4.12, "density_g_per_cm3": 3.43, "volume_Å3_per_atom": 12.78, "magnetic_order": "ferromagnetic", "kind_of_order_is_decided_in_this_method": false, "net_moment_μB_per_formula_unit": 3.0, "dimensions_of_bonding": 3, "is_polar": false, "nearest_neighbours_Å": {"Mg–F": 1.98, "Co–F": 2.04, "Ca–F": 2.28}, "neighbours": {"Ca": "6 F at 2.28 Å [CaF₆ octahedron]", "Mg": "6 F at 1.98 Å [MgF₆ octahedron, angles 84 to 93°]", "Co": "6 F at 2.04 Å [CoF₆ octahedron, angles 81 to 95°]", "F": "1 Mg at 1.98 Å, 1 Co at 2.04 Å and 1 Ca at 2.28 Å"}, "shortest_distances_of_other_pairs_Å": {"Mg–Co": 3.03, "Ca–Mg": 3.87, "Ca–Co": 3.87}, "lowest_mixture_of_other_formulas": [{"formula": "CaF2", "space_group": "Fm-3m", "share_of_atoms": 0.333, "formation_energy_eV_per_atom": -4.259, "structure_is_from": "the Materials Project"}, {"formula": "CoF2", "space_group": "P4_2/mnm", "share_of_atoms": 0.333, "formation_energy_eV_per_atom": -2.363, "structure_is_from": "the Materials Project"}, {"formula": "MgF2", "space_group": "P4_2/mnm", "share_of_atoms": 0.333, "formation_energy_eV_per_atom": -3.849, "structure_is_from": "the Materials Project"}], "energy_above_that_mixture_meV_per_atom": 26}, "structure": {"cell": {"a": 5.242, "c": 9.667}, "sites": [["Ca", "2b", 0, 0, 0], ["Mg", "2c", "1/3", "2/3", 0.25], ["Co", "2d", "2/3", "1/3", 0.25], ["F", "12i", 0.0085, 0.3553, 0.1389]], "relaxed_in": "r²SCAN+U (U = 2.3 eV on Co)", "before_relaxation": {"source": "a calculated one from the Alexandria database", "space_group": "P-31c", "cell": {"a": 5.303, "c": 9.798}, "sites": [["Ca", "2b", 0, 0, 0], ["Mg", "2c", "1/3", "2/3", 0.25], ["Co", "2d", "2/3", "1/3", 0.25], ["F", "12i", 0.007, 0.3548, 0.1388]]}}, "notes_on_the_results": {"notes": ["The lowest orders that were compared lie within 1 meV per magnetic atom of each other, so in this method the crystal would order only below about 10 K, if at all, unless other pairs of spins couple more strongly.", "Through its 6 F, Ca shares corners with 6 Mg and 6 Co. Through its 6 F, Mg shares edges with 3 Co, and corners with 6 Ca. Through its 6 F, Co shares edges with 3 Mg, and corners with 6 Ca.", "The magnetic order is undecided, since the lowest states are too close to rank with confidence.", "Occupations of the d shells' natural orbitals, out of 1 for each spin, with U = 2.3 eV on Co: Co, majority 1.00 × 5 and minority 1.00 × 2, 0.09 × 2, 0.03.", "The electrons with a U may settle in several states, and this is the lowest that a search found in this cell.", "The band gap is indirect, from M to Γ. Both edges of the gap belong to the minority spin. The least direct gap within one spin lies at M."]}, "run_times": {"relaxation_and_ground_state": ["The learned potential PET-OMat, first guess at the structure, which DFT may not use (18 atoms): 7 s on 4 vCPUs (Intel Xeon).", "r²SCAN+U single point, 7 runs (spin-polarised): from 8 s to 17 s (both of those: 18 atoms, 32 k-points, light settings) on 4 vCPUs (AMD EPYC), summing to 90 s.", "r²SCAN+U single point, 5 runs (spin-polarised): from 11 s (36 atoms, 16 k-points, light settings) to 17 s (18 atoms, 196 k-points) on 16 vCPUs (AMD EPYC), summing to 61 s.", "r²SCAN+U search for the lowest filling of the orbitals, 2 runs (18 atoms, 12 k-points, spin-polarised, light settings): 10 to 63 s each on 4 vCPUs (AMD EPYC).", "r²SCAN+U relaxation (18 atoms, 48 k-points, spin-polarised, 5 steps): 11 s on 16 vCPUs (AMD EPYC).", "r²SCAN+U single point (18 atoms, 32 k-points, light settings): 10 s on 4 vCPUs (AMD EPYC).", "r²SCAN+U single point with band energies, 2 runs (18 atoms, 196 k-points, spin-polarised): 11 s (bands at 9 k-points) and 18 s (bands at 53 k-points) on 16 vCPUs (AMD EPYC).", "Together these used 39 vCPU-minutes."]}}